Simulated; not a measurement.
{"formula": "Ca3TaO6", "space_group": "R-3", "property": "phonon spectrum", "method": {"name": "harmonic phonons by finite displacements in r²SCAN", "program": "Our DFT code for the forces and phonopy 4.13 for the interpolation, with our own scripts for the force constants and sums", "known_error": "In our tests of r²SCAN, 11 of 136 crystals with a measured structure had an imaginary mode, and in 7 crystals whose lowest mode was at 20i to 73i cm⁻¹, VASP's lay within 9 cm⁻¹ of it."}, "notes": ["The force constants are from frozen waves at 4 distinct wavevectors, on a superlattice that is at least 13 Å across. The softest waves were calculated again with more k-points.", "The electrons are smeared by 0.15 eV, which weakens any anomaly that comes from the Fermi surface.", "The zone's boundary is listed only where a wave doubles the cell.", "The k-points can move a metal's low modes far: in our tests a denser mesh raised one by half in one metal, and made a large imaginary one real in another.", "The spectrum is that of this magnetic state, and weak moments that the real metal lacks could hide an instability.", "The dispersion's lines are in the reciprocal axes of the conventional cell, and run from Γ up to the wave that doubles the primitive cell. A point with * is interpolated, which is least sure for the lowest branches, and can make a real mode imaginary.", "A negative frequency is an imaginary one.", "Wavevectors q are in the reciprocal axes of the conventional cell.", "The values leave out spin–orbit coupling.", "The remaining notes are on the crystal's structure and ground state.", "r²SCAN can give a metal moments that are too large, or that the real one lacks, and can choose the wrong order."], "caution": "Some of these results are doubtful; see the notes after them.", "structure": {"cell": {"a": 9.479, "c": 11.057}, "sites": [["Ca", "18f", 0.0396, 0.2688, 0.206], ["Ta", "3a", 0, 0, 0], ["Ta", "3b", 0, 0, 0.5], ["O", "18f", 0.0259, 0.179, 0.892], ["O", "18f", 0.0284, 0.1905, 0.4038]], "relaxed_in": "r²SCAN", "starting_structure": "a calculated one from the Alexandria database"}, "values": {"has_imaginary_modes": true, "most_imaginary_frequency_cm-1": -23, "most_imaginary_at": "q = (0, 1/2, 1)", "highest_frequency_cm-1": 742, "optical_frequencies_at_gamma_cm-1": [55, 55, 62, 73, 73, 100, 147, 155, 155, 169, 169, 190, 208, 214, 214, 215, 216, 216, 228, 228, 244, 248, 248, 253, 253, 256, 257, 272, 276, 276, 282, 282, 292, 292, 296, 298, 331, 331, 335, 379, 386, 388, 388, 422, 422, 445, 501, 501, 520, 520, 536, 546, 546, 581, 581, 695, 742], "frequencies_at_zone_boundary_cm-1": {"q = (0, 1/2, 1)": [-23, 24, 45, 56, 62, 73, 95, 112, 129, 138, 152, 152, 157, 164, 174, 177, 184, 193, 197, 208, 211, 217, 224, 224, 237, 241, 250, 251, 260, 262, 264, 268, 274, 274, 285, 287, 292, 297, 308, 314, 333, 344, 380, 383, 395, 406, 419, 435, 447, 503, 513, 531, 535, 538, 541, 560, 563, 572, 692, 710], "q = (0, 0, 3/2)": [11, 19, 19, 51, 51, 59, 109, 109, 121, 121, 133, 169, 171, 173, 173, 185, 187, 187, 191, 202, 202, 218, 218, 218, 235, 235, 244, 253, 255, 255, 264, 264, 277, 278, 278, 286, 286, 289, 307, 309, 329, 329, 400, 400, 404, 409, 418, 418, 460, 514, 514, 530, 530, 546, 546, 565, 566, 566, 676, 695], "q = (1/2, 0, 1/2)": [23, 43, 43, 55, 55, 70, 111, 122, 126, 139, 150, 151, 161, 165, 173, 184, 186, 190, 210, 212, 218, 222, 224, 236, 238, 245, 254, 255, 257, 257, 263, 270, 271, 284, 289, 291, 293, 297, 298, 318, 323, 330, 385, 391, 395, 404, 418, 424, 444, 501, 509, 517, 528, 534, 546, 560, 565, 581, 704, 722]}, "dispersion_cm-1": {"(ζ, 0, 0)": {"ζ = 0": [0, 0, 0, 55, 55, 62, 73, 73, 100, 147, 155, 155, 169, 169, 190, 208, 214, 214, 215, 216, 216, 228, 228, 244, 248, 248, 253, 253, 256, 257, 272, 276, 276, 282, 282, 292, 292, 296, 298, 331, 331, 335, 379, 386, 388, 388, 422, 422, 445, 501, 501, 520, 520, 536, 546, 546, 581, 581, 695, 742], "ζ = 3/4*": [28, 33, 47, 57, 62, 69, 94, 111, 129, 143, 145, 150, 164, 170, 172, 176, 185, 195, 202, 206, 213, 217, 222, 224, 237, 242, 249, 251, 256, 261, 264, 267, 272, 278, 283, 289, 290, 297, 305, 312, 329, 334, 387, 390, 399, 406, 418, 425, 450, 507, 512, 525, 530, 542, 545, 559, 567, 573, 691, 710], "ζ = 3/2": [-23, 24, 45, 56, 62, 73, 95, 112, 129, 138, 152, 152, 157, 164, 174, 177, 184, 193, 197, 208, 211, 217, 224, 224, 237, 241, 250, 251, 260, 262, 264, 268, 274, 274, 285, 287, 292, 297, 308, 314, 333, 344, 380, 383, 395, 406, 419, 435, 447, 503, 513, 531, 535, 538, 541, 560, 563, 572, 692, 710]}, "(ζ, ζ, 0)": {"ζ = 0": [0, 0, 0, 55, 55, 62, 73, 73, 100, 147, 155, 155, 169, 169, 190, 208, 214, 214, 215, 216, 216, 228, 228, 244, 248, 248, 253, 253, 256, 257, 272, 276, 276, 282, 282, 292, 292, 296, 298, 331, 331, 335, 379, 386, 388, 388, 422, 422, 445, 501, 501, 520, 520, 536, 546, 546, 581, 581, 695, 742], "ζ = 1/3*": [21, 38, 49, 58, 59, 69, 99, 100, 132, 140, 147, 151, 165, 169, 173, 178, 190, 199, 201, 213, 215, 216, 228, 230, 234, 239, 251, 253, 258, 262, 265, 270, 273, 276, 286, 287, 296, 299, 302, 314, 328, 339, 381, 389, 394, 404, 418, 428, 448, 502, 512, 523, 529, 535, 543, 560, 569, 575, 696, 717], "ζ = 1/2": [-23, 24, 45, 56, 62, 73, 95, 112, 129, 138, 152, 152, 157, 164, 174, 177, 184, 193, 197, 208, 211, 217, 224, 224, 237, 241, 250, 251, 260, 262, 264, 268, 274, 274, 285, 287, 292, 297, 308, 314, 333, 344, 380, 383, 395, 406, 419, 435, 447, 503, 513, 531, 535, 538, 541, 560, 563, 572, 692, 710]}, "(0, 0, ζ)": {"ζ = 0": [0, 0, 0, 55, 55, 62, 73, 73, 100, 147, 155, 155, 169, 169, 190, 208, 214, 214, 215, 216, 216, 228, 228, 244, 248, 248, 253, 253, 256, 257, 272, 276, 276, 282, 282, 292, 292, 296, 298, 331, 331, 335, 379, 386, 388, 388, 422, 422, 445, 501, 501, 520, 520, 536, 546, 546, 581, 581, 695, 742], "ζ = 3/4*": [36, 36, 51, 59, 60, 60, 104, 104, 130, 145, 145, 152, 160, 160, 176, 189, 189, 199, 200, 209, 209, 222, 222, 230, 242, 242, 248, 256, 257, 257, 267, 267, 275, 279, 279, 293, 293, 295, 302, 316, 329, 329, 386, 390, 390, 404, 423, 423, 446, 509, 509, 526, 526, 547, 547, 548, 574, 574, 692, 720], "ζ = 3/2": [11, 19, 19, 51, 51, 59, 109, 109, 121, 121, 133, 169, 171, 173, 173, 185, 187, 187, 191, 202, 202, 218, 218, 218, 235, 235, 244, 253, 255, 255, 264, 264, 277, 278, 278, 286, 286, 289, 307, 309, 329, 329, 400, 400, 404, 409, 418, 418, 460, 514, 514, 530, 530, 546, 546, 565, 566, 566, 676, 695]}}, "density_of_states": {"bin_width_cm-1": 40, "percent_of_modes": [3, 7, 3, 7, 9, 12, 15, 10, 4, 5, 5, 2, 4, 7, 4, 0, 0, 3, 1], "percent_imaginary": 0.1}, "mean_frequency_cm-1": null, "zero_point_energy_meV_per_atom": null, "vibrational_entropy_J_per_K_mol_atoms": null, "isochoric_heat_capacity_J_per_K_mol_atoms": null}, "ground_state": {"method": "r²SCAN", "program": "our DFT code", "energy_above_hull_meV_per_atom": 93, "magnetic_order": "ferromagnetic", "kind_of_order_is_decided_in_this_method": false}, "notes_on_the_results": {"notes": ["There are imaginary modes at 1 of the 4 wavevectors that were calculated. The lowest calculated mode is 23i cm⁻¹ at q = (0, 1/2, 1). It has 86% of its kinetic energy on Ta. Ta moves furthest. So in r²SCAN the crystal would distort at 0 K, but that functional can invent such a mode in a magnetic metal. In our test it gave a stable ferromagnet (hcp Co) a mode of about 250i cm⁻¹ in two codes, where PBEsol has a real one at 266 cm⁻¹.", "The sums over the modes don't count as values, since they need every mode to be real. With every imaginary mode, which is 0.1% of all, taken as a real one of the same size, the sums over the zone give a mean frequency of 293 cm⁻¹, a zero-point energy of 54.5 meV per atom, and at 298 K an entropy of 23.9 and a heat capacity of 20.6 J/(K·mol of atoms). The lowest gap in the spectrum runs from 344 to 379 cm⁻¹.", "It's calculated as a metal, without LO–TO splitting, so if the real crystal has a gap, the top of each band of modes may be too low.", "The forces are those of its calculated ferromagnetic order at 0 K.", "The remaining notes are on the crystal's structure and ground state.", "The magnetic order is undecided, since the lowest states are too close to rank with confidence.", "The crystal's carriers and moments are those of holes in its anions' p bands. A functional without exact exchange spreads such holes too far, and so can a hybrid on the same symmetric structure. A real crystal would probably trap them, on single anions or in bonds between two, and not be a magnetic metal."]}, "run_times": {"this_property": ["Our DFT code, r²SCAN single point, 44 runs (spin-polarised): from 38 s (20 atoms, 432 k-points) to 9.7 min (40 atoms, 216 k-points) on 16 vCPUs, summing to 3.6 h.", "Our DFT code, r²SCAN single point, 53 runs (spin-polarised): from 62 s (20 atoms, 432 k-points) to 5.1 min (40 atoms, 216 k-points) on 16 vCPUs, summing to 2.5 h.", "Our DFT code, r²SCAN single point, 73 runs (40 atoms, spin-polarised): from 4.1 min (8×8×8 k-mesh) to 8.7 min (512 k-points) on 32 vCPUs, summing to 6.3 h.", "phonopy, phonon spectrum and thermal properties from given force constants (20 atoms): 2 s on 4 vCPUs (AMD EPYC).", "phonopy, phonon density of states from given force constants (20 atoms): 1 s on 4 vCPUs (AMD EPYC).", "phonopy, phonon dispersion from given force constants (20 atoms): 2 s on 4 vCPUs (AMD EPYC).", "Together these used 299 vCPU-hours."]}}